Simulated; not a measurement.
{"formula": "Ti3Ru2Pd", "space_group": "P4/mmm", "property": "orbital make-up of the electronic states", "method": {"name": "r²SCAN, with Löwdin's projections of the states", "program": "our DFT code", "known_error": "In our tests on 61 crystals, our DFT code and VASP agreed within 0.05 eV on a centre and 1 point on a share nine times in ten, but another choice of orbitals often changes a share by 10 to 60% of itself, and typically moves a centre by 0.1 eV, or by 0.3 for an early metal's d and 0.7 for a metal's p."}, "notes": ["Our DFT code projects the states on free atoms' orbitals, made orthogonal by Löwdin's method, and our own script averages over energy, so counts and shares are approximate.", "A shell's centre is the mean energy of the middle 80% of its filled states, over all its element's atoms, and its marks are the means around their 10% and 90% points. Its count includes its share of the bonds, so a formally empty shell has one too.", "Energies are from the Fermi level, and states are counted down to −12 eV, or −17 for Ti 3d. A shell may have gaps between its marks, so its centre is a mean and needn't be a level. Weight in a distant band can pull a mark far out, and the centre too.", "Densities of states are of both spins, and are converged to about 5%, except beside narrow peaks and in dips. Those at the Fermi level are averaged over about 0.1 eV, so beside a steep edge they take in its tail.", "The rest of the states lies in shells that aren't named, such as most elements' outer s, or in no orbital, as between the atoms. Most metals' empty p shells aren't projected on, so their neighbours' counts and shares take in part of that weight."], "structure": {"cell": {"a": 3.08, "c": 9.371}, "sites": [["Ti", "1a", 0, 0, 0], ["Ti", "2g", 0, 0, 0.3232], ["Ru", "2h", 0.5, 0.5, 0.1648], ["Pd", "1d", 0.5, 0.5, 0.5]], "relaxed_in": "r²SCAN", "starting_structure": "a calculated one from the Alexandria database"}, "values": {"filled_shells": {"Ti 3d": {"electrons_per_atom": 2.8, "centre_eV": -2.7, "lower_mark_eV": -4.8, "upper_mark_eV": -0.4}, "Ru 4d": {"electrons_per_atom": 7.4, "centre_eV": -3.22, "lower_mark_eV": -4.8, "upper_mark_eV": -1.8}, "Pd 4d": {"electrons_per_atom": 9.2, "centre_eV": -4.14, "lower_mark_eV": -5.2, "upper_mark_eV": -2.4}}, "states_at_the_fermi_level_per_eV_per_atom": 0.89, "mean_states_per_eV_per_atom_in_ranges_from_the_fermi_level": {"−1.5 to 0 eV": 0.44, "−0.3 to 0 eV": 0.74, "0 to 0.3 eV": 0.91, "0 to 1.5 eV": 1.55}, "shares_at_the_fermi_level_percent": {"Ti 3d": 62, "Ru 4d": 12, "Pd 4d": 12, "the rest": 14}, "states_at_the_fermi_level_per_eV_per_atom_of_its_element": {"Ti 3d": 1.1, "Ru 4d": 0.33, "Pd 4d": 0.62}}, "ground_state": {"method": "r²SCAN", "program": "our DFT code", "energy_above_hull_meV_per_atom": 48, "magnetic_order": "none"}, "notes_on_the_results": {"notes": ["Within 1.5 eV of the Fermi level the density of states, per eV and atom and averaged over about 0.1 eV, is highest (2.58) at +1.00 eV. Within 1.5 eV of the Fermi level it is lowest (0.25) at −0.95 eV."]}, "run_times": {"this_property": ["Our DFT code, r²SCAN single point with density of states (6 atoms, 576 k-points, 3,087-point k-mesh for the density of states): 29 s on 4 vCPUs (AMD EPYC)."]}}